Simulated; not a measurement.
{"formula": "Cu2PtCl6", "space_group": "R-3", "property": "band gap", "method": {"name": "HSE06, without phonons or spin–orbit coupling, but for the values that name the coupling", "program": "dft", "known_error": "We have no test on such crystals, and in our tests on nine compounds of Pd, Pt or Ir without moments, none an oxide, fluoride or chloride, HSE06 missed the measured gap by 0.3 eV on average, either way."}, "notes": ["HSE06's band edges were sought on its k-mesh, at points where the ground state's bands lie at or near their edges, and where its own levels pointed to a narrower gap. So a place that symmetry doesn't fix is usually taken from those bands, and is only rough.", "The change that spin–orbit coupling makes to the gap is from HSE06 made self-consistent with it.", "Coordinates of k are in the reciprocal axes of the conventional cell.", "The remaining notes are on the crystal's structure and ground state.", "r²SCAN binds monovalent Cu in halides too weakly against divalent Cu and the metal, by 0.3 to 0.5 eV for each Cu atom in our tests against measurement. So it makes the real CuCl, CuBr and CuI unstable, and halides with less Cu too stable."], "values": {"band_gap_eV": 1.97, "gap_type": "indirect", "valence_top_at": "near k = (0.02, 0.07, 0.61)", "conduction_bottom_at": "near k = (0.25, 0.22, 0.84)", "least_direct_gap_eV": 2.09, "least_direct_gap_at": "near k = (0.19, 0.2, 1.03)", "band_gap_with_spin_orbit_eV": 1.95, "least_direct_gap_with_spin_orbit_eV": 2.12}, "structure": {"cell": {"a": 6.171, "c": 17.107}, "sites": [["Cu", "6c", 0, 0, 0.2584], ["Pt", "3a", 0, 0, 0], ["Cl", "18f", -0.0169, 0.3024, 0.9199]], "relaxed_in": "r²SCAN+rVV10", "starting_structure": "a calculated one, made by putting other elements into a structure from the Materials Project or the Crystallography Open Database and relaxing it with the learned potential PET-OMat"}, "ground_state": {"method": "r²SCAN+rVV10", "program": "dft", "energy_above_hull_meV_per_atom": 29, "band_gap_eV": 1.0, "band_gap_with_spin_orbit_eV": 0.99, "magnetic_order": "none"}, "run_times": {"this_property": ["HSE06 single point with band energies, 2 runs (9 atoms): 19 s (25 k-points, bands at 3 k-points) and 37 s (98 k-points, bands at 6 k-points) on 16 vCPUs (Intel Xeon).", "HSE06+SOC single point with band energies (9 atoms, 25 k-points, bands at 3 k-points): 2.1 min on 16 vCPUs (Intel Xeon).", "Together these used 49 vCPU-minutes."]}}